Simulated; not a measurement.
{"material": "amorphous SiO₂/largely crystalline HfO₂ with an oxide layer of 50% Be and 50% In", "family": "dipole layers between amorphous silica and largely crystalline hafnia", "design": {"dopant": "Be", "codopant": "In", "share": 50}, "added_cations_1e14_per_cm2": {"Be": 3.63, "In": 3.63}, "method": "Learned potentials made this structure. NEP89 quenched the two films, and PET-MAD relaxed them, and then, with every mass set to 25 u, melted the middle of the stack at 5000 K, held it at 3200 K for 4.5 ps, cooled it to 1400 K in 9 ps and then to 100 K, and relaxed it. r²SCAN at 500 eV (PAW, Γ point, dipole correction) then relaxed it for up to 12 steps, towards 0.12 eV/Å. Atoms tagged 0 stayed where the potentials put them, and those tagged 2 moved as one body. The undoped stacks' and crystalline oxides' values were calculated beforehand in the DFT code, with the same PAW files. A threshold shift is the vacuum step of a blank, which is the same stack with a layer of HfO₂, less this stack's.", "check_against_measurements": "This method missed its check: for six elements, differences between mean shifts were 0.32 V off, where 0.25 was allowed and predicting no change gives 0.44. That supports a large change's direction, and not its size. The other quantities are unchecked. No measured shift was compared for Be. No measured shift was compared for In.", "limits": "There is no silicon channel, gate metal or fixed charge, and the layer was put at the interface by hand. The potentials have no explicit long-range electrostatics. PET-MAD's energies favour large dipoles more than r²SCAN's do, so it probably exaggerates differences between layers. The slab's free faces can set its gap. The melt's height is fixed by an assumed volume for each oxide, which the added thickness mostly repeats.", "note": "This is one small glass. Its step scatters from glass to glass by 0.6 to 1.2 V, depending on the layer, so only the mean of many is a prediction. A state's shares are as the DFT code divides it among the atoms, and another division would give other shares.", "zero_of_the_shifts": "The blank only adds HfO₂ to HfO₂, which should shift nothing, yet its vacuum step lies 0.26 ± 0.05 V from that of the stack with no layer, for an unknown cause. So the zero of these shifts is unsure by about that much, and those from the blank were mostly more negative than the measured ones. This layer's mean shift is negative from the blank and positive from the stack with no layer, so the calculation doesn't show which way it moves a threshold.", "threshold_shift_of_all_cells_V": {"mean": -0.078, "standard_error": 0.077, "cells": 125, "mean_from_the_stack_with_no_layer": 0.182}, "r2SCAN": {"vacuum_step_hafnia_less_silica_eV": 0.913, "slab_gap_eV": 2.306, "highest_filled_state_shares": {"Si": 0.0, "O": 0.96, "Hf": 0.04, "In": 0.0, "Be": 0.0}, "lowest_empty_state_shares": {"Si": 0.09, "O": 0.59, "Hf": 0.03, "In": 0.28, "Be": 0.01}, "threshold_shift_V": -2.995, "largest_force_left_eV_per_angstrom": 0.048, "dopants": {"Be": {"effective_coordination_number": 3.27, "oxygen_bond_angstrom": 1.604, "share_of_its_oxygens_on_Si": 0.31, "share_of_its_oxygens_on_Hf": 0.77}, "In": {"effective_coordination_number": 4.51, "oxygen_bond_angstrom": 2.1, "share_of_its_oxygens_on_Si": 0.5, "share_of_its_oxygens_on_Hf": 0.78}}, "Si_O_Si_bridges": 38, "oxygens_on_one_Si": 20, "O_O_bonds": 0}, "structure_from_the_learned_potentials": {"cell_angstrom": [10.5, 10.5, 28.0], "elements": "Si Si Si O O Si O Si O O O O O Si O Si O Si O O O Si O O Si O O O O O Si Si Si O Si Si O Si O O O O Si O Si O O O O O Si Si O O O Si Si O O O Si O O Si O O O O O O O O Hf O O O Hf O O O O O O O O O O O Hf Hf O O O O Hf O Hf Hf Hf Hf Hf O O O O Hf O Hf O Hf Hf O O O O Hf O O Hf O Hf Hf Hf O O Hf Hf O Hf Hf O O O O Hf O O O O O O O O O In Be O O O O In O O O Be Be Be O In In O O", "tags": "100000100111101010100010000011111100110000011010001111111110111101101000122212212212222111111221112121211212122211211122211221112212212111221221111111111111111111", "positions_angstrom": [[3.912, 6.26, 11.754], [4.351, 6.326, 8.675], [2.448, 8.462, 7.827], [2.838, 4.144, 5.986], [7.627, 9.33, 5.129], [5.653, 1.527, 7.576], [5.111, 0.767, 8.933], [7.677, 0.293, 5.823], [6.146, 0.677, 6.257], [1.638, 2.605, 12.183], [8.214, 5.305, 12.036], [3.826, 6.26, 10.161], [3.051, 7.677, 12.126], [7.079, 5.138, 5.929], [8.339, 7.682, 13.318], [1.261, 4.443, 6.236], [1.909, 4.066, 10.14], [0.442, 7.311, 6.177], [2.904, 10.461, 10.742], [1.574, 8.473, 6.443], [0.241, 3.421, 5.435], [9.214, 2.897, 5.752], [2.449, 3.16, 14.516], [8.537, 1.519, 5.092], [8.112, 7.9, 5.759], [5.745, 7.101, 8.517], [7.882, 7.853, 7.38], [10.353, 6.924, 7.628], [9.712, 4.142, 9.906], [8.535, 0.972, 9.692], [0.098, 7.646, 9.141], [8.635, 9.907, 10.558], [8.331, 4.75, 10.507], [0.45, 6.287, 9.956], [7.291, 6.694, 8.369], [4.309, 4.074, 6.665], [4.715, 9.043, 10.594], [9.33, 8.158, 18.055], [3.362, 9.729, 8.174], [4.557, 2.524, 6.977], [8.149, 4.062, 5.367], [8.451, 0.153, 7.241], [8.473, 1.536, 8.109], [9.666, 8.81, 9.827], [4.061, 10.202, 9.556], [7.405, 5.312, 7.521], [1.475, 8.462, 9.09], [3.285, 7.091, 7.741], [7.002, 2.208, 8.179], [9.685, 7.836, 5.324], [5.88, 6.613, 15.675], [1.284, 2.342, 13.724], [7.97, 6.276, 9.793], [4.074, 2.766, 11.107], [0.084, 3.286, 14.276], [3.552, 9.295, 11.749], [10.473, 10.42, 14.994], [7.273, 9.063, 10.522], [3.5, 9.766, 13.283], [4.376, 4.826, 8.1], [2.734, 3.557, 11.427], [5.474, 6.278, 12.203], [0.076, 8.954, 14.315], [0.654, 4.74, 9.419], [0.984, 4.418, 7.856], [6.549, 1.577, 11.698], [7.53, 1.418, 18.375], [9.368, 2.627, 7.349], [6.156, 0.081, 14.185], [7.318, 6.586, 5.194], [1.026, 5.926, 5.599], [5.529, 4.662, 5.739], [1.7, 8.75, 17.657], [3.922, 6.451, 21.085], [6.409, 1.204, 22.844], [3.922, 9.95, 21.087], [6.291, 3.029, 18.738], [6.452, 6.451, 20.887], [1.205, 6.447, 20.908], [1.046, 5.168, 17.135], [6.408, 4.702, 22.842], [3.61, 1.197, 22.905], [5.246, 2.996, 13.437], [8.849, 8.198, 22.908], [1.164, 4.697, 22.864], [6.409, 8.207, 22.837], [9.179, 2.944, 21.093], [10.152, 7.899, 16.663], [6.413, 10.021, 18.696], [1.232, 4.813, 15.236], [3.802, 1.326, 15.73], [7.464, 6.977, 15.828], [2.693, 8.959, 15.848], [6.451, 9.958, 20.883], [2.461, 6.448, 22.488], [8.975, 0.517, 14.968], [9.511, 4.849, 17.685], [7.678, 0.973, 13.424], [10.296, 1.195, 21.388], [9.401, 1.14, 17.617], [7.702, 9.949, 22.472], [8.6, 6.742, 18.355], [1.206, 9.949, 20.907], [5.106, 7.85, 14.964], [10.474, 4.269, 19.253], [2.461, 2.946, 22.488], [7.576, 4.445, 18.316], [10.294, 4.695, 21.39], [5.694, 8.249, 19.209], [7.702, 6.448, 22.475], [2.461, 9.948, 22.488], [9.178, 9.946, 21.091], [8.334, 9.47, 18.008], [2.61, 10.325, 18.294], [6.454, 2.947, 20.885], [3.574, 1.424, 17.779], [9.398, 2.939, 16.698], [5.084, 1.231, 19.206], [7.702, 2.945, 22.474], [3.609, 8.198, 22.904], [5.04, 4.7, 21.368], [4.373, 3.316, 15.223], [3.278, 5.278, 17.888], [1.206, 2.942, 20.906], [3.924, 2.949, 21.089], [9.294, 7.16, 14.886], [4.639, 9.835, 15.236], [2.679, 7.101, 18.149], [5.039, 8.202, 21.366], [5.042, 1.2, 21.368], [5.079, 3.031, 17.118], [1.165, 8.199, 22.865], [8.848, 4.695, 22.906], [3.098, 4.963, 12.297], [10.295, 8.198, 21.39], [7.994, 2.911, 14.12], [0.016, 1.572, 19.109], [4.928, 4.695, 19.224], [1.166, 1.2, 22.865], [8.852, 1.194, 22.906], [3.26, 4.944, 15.91], [9.179, 6.447, 21.096], [3.608, 4.699, 22.903], [2.446, 3.029, 18.332], [7.173, 7.43, 11.736], [7.264, 2.097, 10.463], [0.931, 6.49, 14.268], [1.03, 0.813, 14.108], [9.482, 5.14, 15.462], [5.765, 5.128, 14.906], [6.806, 4.432, 13.279], [0.062, 8.449, 19.059], [7.248, 3.61, 10.348], [5.316, 10.124, 17.076], [9.192, 3.432, 15.084], [5.206, 2.338, 12.017], [1.022, 2.957, 19.281], [0.333, 10.488, 16.597], [2.037, 8.217, 14.077], [6.514, 6.354, 18.759], [8.881, 0.028, 12.026], [5.204, 6.245, 17.134]]}, "structure_after_r2SCAN": {"cell_angstrom": [10.5, 10.5, 28.0], "elements": "Si Si Si O O Si O Si O O O O O Si O Si O Si O O O Si O O Si O O O O O Si Si Si O Si Si O Si O O O O Si O Si O O O O O Si Si O O O Si Si O O O Si O O Si O O O O O O O O Hf O O O Hf O O O O O O O O O O O Hf Hf O O O O Hf O Hf Hf Hf Hf Hf O O O O Hf O Hf O Hf Hf O O O O Hf O O Hf O Hf Hf Hf O O Hf Hf O Hf Hf O O O O Hf O O O O O O O O O In Be O O O O In O O O Be Be Be O In In O O", "tags": "100000100111101010100010000011111100110000011010001111111110111101101000122212212212222111111221112121211212122211211122211221112212212111221221111111111111111111", "positions_angstrom": [[4.034, 6.349, 11.745], [4.351, 6.326, 8.675], [2.448, 8.462, 7.827], [2.838, 4.144, 5.986], [7.627, 9.33, 5.129], [5.653, 1.527, 7.576], [5.106, 0.78, 8.915], [7.677, 0.293, 5.823], [6.146, 0.677, 6.257], [1.869, 2.658, 12.178], [8.352, 5.361, 11.99], [3.842, 6.311, 10.16], [3.195, 7.764, 12.135], [7.079, 5.138, 5.929], [8.644, 7.717, 13.265], [1.261, 4.443, 6.236], [2.05, 4.106, 10.122], [0.442, 7.311, 6.177], [2.966, 10.478, 10.753], [1.574, 8.473, 6.443], [0.241, 3.421, 5.435], [9.214, 2.897, 5.752], [2.728, 3.25, 14.51], [8.537, 1.519, 5.092], [8.112, 7.9, 5.759], [5.745, 7.101, 8.517], [7.882, 7.853, 7.38], [10.353, 6.924, 7.628], [9.826, 4.142, 9.937], [8.6, 1.014, 9.686], [0.112, 7.642, 9.144], [8.737, 9.96, 10.592], [8.434, 4.795, 10.472], [0.518, 6.296, 9.95], [7.291, 6.694, 8.369], [4.309, 4.074, 6.665], [4.806, 9.089, 10.543], [9.663, 8.324, 18.036], [3.362, 9.729, 8.174], [4.557, 2.524, 6.977], [8.149, 4.062, 5.367], [8.451, 0.153, 7.241], [8.473, 1.536, 8.109], [9.684, 8.814, 9.816], [4.077, 10.21, 9.542], [7.405, 5.312, 7.521], [1.479, 8.473, 9.083], [3.285, 7.091, 7.741], [7.002, 2.208, 8.179], [9.685, 7.836, 5.324], [6.176, 6.773, 15.665], [1.549, 2.446, 13.734], [8.054, 6.31, 9.751], [4.287, 2.875, 11.11], [0.356, 3.415, 14.24], [3.703, 9.359, 11.757], [10.757, 10.525, 15.017], [7.35, 9.165, 10.635], [3.778, 9.865, 13.268], [4.376, 4.826, 8.1], [2.922, 3.635, 11.413], [5.594, 6.391, 12.146], [0.355, 9.072, 14.306], [0.754, 4.746, 9.439], [0.984, 4.418, 7.856], [6.763, 1.683, 11.752], [7.893, 1.608, 18.378], [9.368, 2.627, 7.349], [6.429, 0.193, 14.191], [7.318, 6.586, 5.194], [1.026, 5.926, 5.599], [5.529, 4.662, 5.739], [2.048, 8.925, 17.712], [4.312, 6.655, 21.071], [6.799, 1.408, 22.83], [4.312, 10.154, 21.073], [6.644, 3.212, 18.733], [6.842, 6.655, 20.874], [1.595, 6.651, 20.895], [1.36, 5.332, 17.086], [6.798, 4.906, 22.828], [4.0, 1.401, 22.891], [5.5, 3.15, 13.44], [9.239, 8.403, 22.894], [1.554, 4.901, 22.851], [6.799, 8.411, 22.824], [9.569, 3.148, 21.079], [10.459, 8.026, 16.641], [6.779, 10.21, 18.697], [1.534, 4.934, 15.211], [4.095, 1.461, 15.752], [7.756, 7.153, 15.815], [2.996, 9.112, 15.875], [6.841, 10.162, 20.87], [2.851, 6.652, 22.474], [9.251, 0.595, 14.972], [9.856, 5.026, 17.678], [7.953, 1.063, 13.457], [10.686, 1.4, 21.374], [9.757, 1.31, 17.643], [8.092, 10.153, 22.458], [8.937, 6.912, 18.359], [1.596, 10.153, 20.893], [5.382, 7.988, 14.94], [10.826, 4.458, 19.228], [2.851, 3.15, 22.474], [7.911, 4.614, 18.246], [10.684, 4.9, 21.376], [6.053, 8.442, 19.178], [8.092, 6.652, 22.461], [2.851, 10.152, 22.475], [9.568, 10.151, 21.077], [8.679, 9.642, 17.995], [2.985, 10.498, 18.296], [6.844, 3.151, 20.871], [3.918, 1.614, 17.802], [9.765, 3.079, 16.686], [5.444, 1.416, 19.187], [8.092, 3.149, 22.46], [3.999, 8.402, 22.89], [5.43, 4.904, 21.355], [4.643, 3.443, 15.236], [3.637, 5.441, 17.862], [1.596, 3.146, 20.892], [4.314, 3.153, 21.075], [9.591, 7.283, 14.88], [4.92, 9.98, 15.283], [3.003, 7.248, 18.13], [5.429, 8.406, 21.352], [5.432, 1.404, 21.354], [5.408, 3.196, 17.103], [1.555, 8.403, 22.851], [9.238, 4.899, 22.892], [3.236, 5.041, 12.291], [10.685, 8.402, 21.376], [8.285, 2.991, 14.18], [0.4, 1.772, 19.088], [5.294, 4.884, 19.202], [1.556, 1.404, 22.851], [9.242, 1.399, 22.893], [3.558, 5.079, 15.87], [9.569, 6.652, 21.082], [3.998, 4.904, 22.889], [2.802, 3.238, 18.322], [7.322, 7.498, 11.811], [7.427, 2.16, 10.493], [1.215, 6.612, 14.26], [1.302, 0.925, 14.131], [9.759, 5.268, 15.432], [6.06, 5.29, 14.905], [7.118, 4.497, 13.37], [0.399, 8.632, 19.032], [7.363, 3.657, 10.266], [5.685, 10.282, 17.057], [9.507, 3.558, 15.112], [5.43, 2.476, 12.04], [1.379, 3.163, 19.281], [0.646, 10.611, 16.605], [2.319, 8.335, 14.141], [6.85, 6.544, 18.744], [9.108, 0.112, 12.012], [5.506, 6.415, 17.121]]}, "run_times": ["melt and quench of 2 cells with the learned potential PET-MAD, 64 runs (162 atoms): 2,107 to 5,176 s each on 4 vCPUs (AMD EPYC, Intel Xeon).", "r²SCAN relaxation, 128 runs (162 atoms): 114 to 849 s each on 16 vCPUs (AMD EPYC, Intel Xeon).", "HSE06 single point, 4 runs (162 atoms): 663 to 802 s each on 16 vCPUs (Intel Xeon)."]}